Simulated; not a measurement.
{"formula": "Li2VSiO5", "space_group": "P4/nmm", "property": "altermagnetism and spin splitting", "method": {"name": "r²SCAN+U (U = 1 eV on V)", "program": "dft", "known_error": "Its classing of a given order agreed with a second analysis for all 137 antiferromagnets in our tests, so it is as sure as the calculated order and structure."}, "notes": ["The remaining notes are on the crystal's structure and ground state.", "r²SCAN+U can choose the wrong magnetic order, or give one to a crystal that really has none.", "A U can give moments to a compound with one d electron that really has none, as it does the metal SrVO₃, and VO₂, whose ions really pair."], "structure": {"origin_choice": 2, "cell": {"a": 6.339, "c": 4.455}, "sites": [["Li", "4d", 0, 0, 0], ["V", "2c", 0.25, 0.25, 0.4164], ["Si", "2b", 0.75, 0.25, 0.5], ["O", "2c", 0.25, 0.25, 0.784], ["O", "8i", 0.25, 0.5438, 0.2814]], "relaxed_in": "r²SCAN+U (U = 1 eV on V)", "starting_structure": "a measured one from the Crystallography Open Database"}, "values": {"is_altermagnet": false, "largest_spin_moment_within_a_sphere_μB": 0.71}, "measured": ["Measured: ordered moment 0.55 μB (powder, for V, 1.5 K, polarised neutron diffraction).", "Measured: ordered moment 0.63 μB (for V, at 1.44 K, by neutron diffraction, on a powder)."], "ground_state": {"method": "r²SCAN+U", "program": "dft", "energy_above_hull_meV_per_atom": 0, "magnetic_order": "antiferromagnetic"}, "notes_on_the_results": {"notes": ["In the calculated order, spins are parallel out to 4.46 Å, and opposed in half of the V–V pairs at 4.54 Å and in half at 5.82 Å. The real crystal's pattern can be another.", "It isn't an altermagnet, since a translation takes one spin's atoms to the other's, which makes the two spins' bands the same at every k-point. None of the orders that were searched is one."]}}